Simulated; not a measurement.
{"formula": "TiIr3Ga2", "space_group": "P4/mmm", "property": "Mössbauer parameters", "of": {"nucleus": "193Ir"}, "method": {"name": "r²SCAN", "program": "dft", "known_error": "These runs use's own PAW data, which differ from the ground state's."}, "notes": ["Spin–orbit coupling is left out, which can move the gradients at and beside Ir. In our tests it moved some heavy elements' by next to nothing, and Bi's in Bi₂Se₃ by over half.", "The line was fitted to shifts from −2.26 to +0.26 mm/s, so one outside that range may be further off."], "values": {"sites": {"Ir1": {"isomer_shift_mm_per_s": -1.16, "quadrupole_splitting_mm_per_s": 1.23, "Vzz_1e21_V_per_m2": 7.98, "asymmetry": 0, "Vzz_axis": "along c"}, "Ir2": {"isomer_shift_mm_per_s": 0.3, "quadrupole_splitting_mm_per_s": 1.03, "Vzz_1e21_V_per_m2": 6.68, "asymmetry": 0, "Vzz_axis": "along c"}}, "mean_isomer_shift_mm_per_s": -0.19}, "structure": {"cell": {"a": 2.926, "c": 9.941}, "sites": [["Ti", "1a", 0, 0, 0], ["Ir", "1d", 0.5, 0.5, 0.5], ["Ir", "2h", 0.5, 0.5, 0.1779], ["Ga", "2g", 0, 0, 0.3384]], "relaxed_in": "r²SCAN", "starting_structure": "a calculated one from the Alexandria database"}, "ground_state": {"method": "r²SCAN", "program": "dft", "energy_above_hull_meV_per_atom": 82, "magnetic_order": "none"}, "notes_on_the_results": {"notes": ["The parameters are for atoms at rest. Velocities are for the γ ray of 73 keV. The splitting has the sign of eQVzz, for the ground level's tabulated quadrupole moment Q of +751 mb (Stone, IAEA, INDC(NDS)-0833, 2021). A site's number counts its element's sites in the structure's order.", "By Löwdin's projections in the DFT code, Ir1's d orbitals hold 8.16 electrons, and dxy + dx²−y² − (dxz + dyz)/2 − dz² is −0.05, with z along the axis of Vzz; Ir2's d orbitals hold 8.07 electrons, and dxy + dx²−y² − (dxz + dyz)/2 − dz² is −0.10, with z along the axis of Vzz. These counts move charge from anions to cations, so they compare only between sites with like neighbours, and to about 0.03 electron. A positive imbalance makes Vzz more positive, but uneven p orbitals, which aren't counted, often outweigh it.", "The isomer shift is against Ir metal, from the density at the nucleus by a straight line that is fitted to the measured shifts of 7 sites. So few sites make the known error itself unsure, and five of them are complex ions, which we calculated in salts of our own choice."]}, "run_times": {"this_property": ["r²SCAN single point with electric field gradients (6 atoms, 4,704 k-points): 38 s on 4 vCPUs (Intel Xeon).", "r²SCAN single point with electric field gradients on a coarser k-mesh as a check (6 atoms, 2,250 k-points): 31 s on 4 vCPUs (Intel Xeon).", "r²SCAN single point (6 atoms, 1,014 k-points): 8 s on 4 vCPUs (AMD EPYC).", "Together these used 5.1 vCPU-minutes."]}}